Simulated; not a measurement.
{"material": "amorphous SiO₂/largely crystalline HfO₂ with an oxide layer of 50% Ba and 50% Li", "family": "dipole layers between amorphous silica and largely crystalline hafnia", "design": {"dopant": "Li", "codopant": "Ba", "share": 50}, "added_cations_1e14_per_cm2": {"Ba": 3.63, "Li": 3.63}, "method": "Learned potentials made this structure. NEP89 quenched the two films, and PET-MAD relaxed them, and then, with every mass set to 25 u, melted the middle of the stack at 5000 K, held it at 3200 K for 4.5 ps, cooled it to 1400 K in 9 ps and then to 100 K, and relaxed it. r²SCAN at 500 eV (PAW, Γ point, dipole correction) then relaxed it for up to 12 steps, towards 0.12 eV/Å. Atoms tagged 0 stayed where the potentials put them, and those tagged 2 moved as one body. The undoped stacks' and crystalline oxides' values were calculated beforehand in the DFT code, with the same PAW files. A threshold shift is the vacuum step of a blank, which is the same stack with a layer of HfO₂, less this stack's.", "check_against_measurements": "This method missed its check: for six elements, differences between mean shifts were 0.32 V off, where 0.25 was allowed and predicting no change gives 0.44. That supports a large change's direction, and not its size. The other quantities are unchecked. No measured shift was compared for Ba. No measured shift was compared for Li.", "limits": "There is no silicon channel, gate metal or fixed charge, and the layer was put at the interface by hand. The potentials have no explicit long-range electrostatics. PET-MAD's energies favour large dipoles more than r²SCAN's do, so it probably exaggerates differences between layers. The slab's free faces can set its gap. The melt's height is fixed by an assumed volume for each oxide, which the added thickness mostly repeats.", "note": "This is one small glass. Its step scatters from glass to glass by 0.6 to 1.2 V, depending on the layer, so only the mean of many is a prediction. A state's shares are as the DFT code divides it among the atoms, and another division would give other shares.", "zero_of_the_shifts": "The blank only adds HfO₂ to HfO₂, which should shift nothing, yet its vacuum step lies 0.26 ± 0.05 V from that of the stack with no layer, for an unknown cause. So the zero of these shifts is unsure by about that much, and those from the blank were mostly more negative than the measured ones.", "threshold_shift_of_all_cells_V": {"mean": -1.158, "standard_error": 0.077, "cells": 126, "mean_from_the_stack_with_no_layer": -0.893}, "r2SCAN": {"vacuum_step_hafnia_less_silica_eV": 1.743, "slab_gap_eV": 2.238, "highest_filled_state_shares": {"O": 0.95, "Si": 0.0, "Hf": 0.05, "Ba": 0.0, "Li": 0.0}, "lowest_empty_state_shares": {"O": 0.6, "Si": 0.39, "Hf": 0.0, "Ba": 0.01, "Li": 0.0}, "threshold_shift_V": -2.709, "largest_force_left_eV_per_angstrom": 0.086, "dopants": {"Ba": {"effective_coordination_number": 5.05, "oxygen_bond_angstrom": 2.67, "share_of_its_oxygens_on_Si": 0.5, "share_of_its_oxygens_on_Hf": 0.5}, "Li": {"effective_coordination_number": 2.86, "oxygen_bond_angstrom": 1.891, "share_of_its_oxygens_on_Si": 0.6, "share_of_its_oxygens_on_Hf": 0.4}}, "Si_O_Si_bridges": 44, "oxygens_on_one_Si": 8, "O_O_bonds": 0}, "HSE06_on_that_structure": {"vacuum_step_hafnia_less_silica_eV": 1.722, "slab_gap_eV": 3.164}, "structure_from_the_learned_potentials": {"cell_angstrom": [10.5, 10.5, 29.0], "elements": "O Si Si Si O O O Si O O O O O O O Si O O Si Si O O Si O O Si O O Si O Si O Si O Si O O O Si O O O O O Si Si O O O Si O O O O Si O O Si O O O O O Si O Si O Si Si Si O O O O Hf O O O Hf Hf O Hf O Hf Hf O O Hf O O O O Hf O O O O Hf Hf O O O Hf O O Hf O O O O Hf O Hf Hf O O Hf Hf Hf O O O O O O O O O Hf O O Hf Hf Hf Hf O O O O Hf O O O O Ba O Ba Li Ba Ba O Li O O Li O O Li", "tags": "00010101100101010011101101110001011110000001000010010101011110101100010112121211111222221212111212222222112122211212121121221211112122121122211111111111111111", "positions_angstrom": [[7.743, 0.365, 5.813], [9.655, 6.299, 8.432], [7.18, 1.645, 6.688], [8.489, 6.839, 11.384], [1.966, 5.513, 6.015], [2.961, 4.066, 10.005], [10.245, 7.582, 7.647], [2.432, 9.38, 10.583], [1.939, 0.331, 11.079], [6.762, 8.245, 5.619], [7.498, 1.3, 8.266], [9.737, 0.336, 10.714], [8.402, 5.485, 7.782], [0.848, 9.85, 13.825], [0.429, 5.288, 8.354], [0.48, 2.785, 12.806], [3.124, 0.401, 7.04], [3.268, 7.054, 7.778], [1.855, 7.303, 12.466], [3.563, 5.289, 10.919], [6.899, 6.453, 11.598], [9.973, 4.476, 6.062], [6.205, 5.1, 12.491], [5.487, 8.841, 13.356], [5.882, 6.712, 7.606], [10.302, 5.521, 13.512], [8.76, 8.394, 11.692], [7.279, 10.096, 10.364], [1.796, 0.036, 7.91], [5.55, 1.588, 6.489], [4.544, 6.226, 8.364], [1.435, 8.299, 11.248], [3.195, 3.532, 8.456], [9.068, 6.574, 9.886], [1.901, 0.434, 14.275], [9.412, 2.618, 12.952], [9.497, 5.411, 14.858], [1.057, 1.199, 8.804], [6.973, 10.341, 8.815], [4.412, 6.795, 5.48], [4.245, 4.676, 7.982], [9.366, 8.758, 5.628], [4.045, 2.17, 8.565], [4.611, 5.011, 12.098], [7.913, 9.271, 6.208], [8.308, 4.665, 6.384], [7.144, 5.593, 5.581], [2.264, 9.379, 8.955], [1.542, 1.902, 13.606], [2.872, 6.86, 6.2], [5.365, 10.351, 8.457], [4.447, 6.346, 9.967], [7.734, 9.245, 7.857], [3.909, 9.209, 11.286], [6.051, 6.814, 5.994], [0.647, 2.549, 11.113], [7.751, 3.126, 6.358], [8.504, 10.02, 11.532], [0.678, 6.909, 13.486], [9.268, 5.721, 12.239], [6.348, 5.345, 14.057], [1.903, 3.441, 7.444], [0.838, 4.336, 13.143], [0.908, 4.65, 6.921], [2.314, 6.006, 11.608], [3.998, 9.229, 12.987], [0.64, 10.018, 6.939], [0.274, 8.526, 6.447], [4.538, 0.976, 7.607], [0.69, 1.084, 10.427], [1.712, 7.989, 5.81], [8.002, 0.068, 12.911], [6.033, 5.722, 17.827], [2.18, 5.786, 21.699], [9.885, 2.277, 19.334], [10.153, 2.291, 21.493], [7.444, 0.409, 15.871], [2.181, 9.287, 21.702], [4.674, 2.195, 19.337], [4.712, 5.796, 19.394], [0.786, 2.404, 17.863], [9.907, 5.803, 19.402], [8.833, 7.53, 19.529], [3.647, 9.286, 23.1], [6.311, 0.543, 21.998], [7.426, 2.294, 21.7], [4.898, 5.792, 21.515], [6.311, 7.541, 21.998], [3.266, 2.419, 17.802], [4.942, 0.54, 23.472], [3.504, 8.796, 17.6], [7.757, 4.043, 23.516], [9.954, 9.331, 19.33], [8.788, 4.041, 19.744], [8.534, 2.474, 17.715], [7.424, 9.292, 21.703], [3.51, 0.425, 19.274], [3.646, 2.285, 23.1], [8.903, 2.291, 23.08], [10.196, 7.541, 23.447], [7.755, 0.544, 23.515], [10.152, 5.79, 21.492], [3.645, 5.786, 23.097], [4.898, 9.291, 21.516], [0.814, 7.519, 19.864], [2.002, 0.689, 17.882], [2.498, 7.535, 23.516], [8.666, 9.258, 17.736], [2.499, 4.036, 23.515], [4.942, 7.537, 23.473], [1.067, 0.536, 21.98], [6.049, 2.35, 17.865], [2.142, 7.511, 18.301], [1.066, 4.036, 21.978], [3.287, 5.786, 17.769], [2.498, 0.536, 23.52], [7.395, 7.573, 17.993], [8.903, 5.79, 23.08], [2.139, 4.052, 18.303], [6.058, 4.054, 19.889], [10.197, 4.038, 23.448], [8.57, 5.648, 17.775], [10.194, 0.541, 23.448], [4.942, 4.04, 23.474], [6.062, 7.494, 19.784], [4.899, 2.293, 21.517], [5.994, 0.544, 19.811], [6.13, 9.284, 17.884], [4.712, 9.234, 19.302], [3.512, 7.484, 19.768], [2.181, 2.285, 21.702], [7.336, 0.549, 17.843], [1.066, 7.537, 21.978], [8.902, 9.29, 23.08], [7.334, 4.034, 18.327], [7.425, 5.791, 21.701], [3.566, 4.051, 19.698], [6.848, 3.742, 11.964], [7.756, 7.54, 23.514], [6.311, 4.042, 21.998], [10.152, 9.291, 21.493], [2.018, 0.59, 15.884], [0.797, 0.577, 19.751], [3.429, 0.056, 13.675], [7.434, 2.424, 14.363], [8.775, 0.568, 19.422], [9.571, 9.081, 15.322], [5.767, 8.101, 11.576], [8.59, 3.242, 10.491], [4.868, 7.06, 15.608], [0.898, 9.238, 17.862], [6.78, 9.815, 14.348], [0.778, 5.774, 17.832], [7.337, 7.547, 15.986], [9.964, 5.317, 16.574], [3.077, 7.895, 13.363], [0.834, 4.076, 19.855], [7.769, 6.046, 15.047]]}, "structure_after_r2SCAN": {"cell_angstrom": [10.5, 10.5, 29.0], "elements": "O Si Si Si O O O Si O O O O O O O Si O O Si Si O O Si O O Si O O Si O Si O Si O Si O O O Si O O O O O Si Si O O O Si O O O O Si O O Si O O O O O Si O Si O Si Si Si O O O O Hf O O O Hf Hf O Hf O Hf Hf O O Hf O O O O Hf O O O O Hf Hf O O O Hf O O Hf O O O O Hf O Hf Hf O O Hf Hf Hf O O O O O O O O O Hf O O Hf Hf Hf Hf O O O O Hf O O O O Ba O Ba Li Ba Ba O Li O O Li O O Li", "tags": "00010101100101010011101101110001011110000001000010010101011110101100010112121211111222221212111212222222112122211212121121221211112122121122211111111111111111", "positions_angstrom": [[7.743, 0.365, 5.813], [9.655, 6.299, 8.432], [7.18, 1.645, 6.688], [8.519, 6.814, 11.359], [1.966, 5.513, 6.015], [2.976, 4.074, 9.998], [10.245, 7.582, 7.647], [2.438, 9.365, 10.572], [1.999, 0.338, 11.039], [6.762, 8.245, 5.619], [7.498, 1.3, 8.266], [9.784, 0.283, 10.669], [8.402, 5.485, 7.782], [0.915, 9.814, 13.527], [0.429, 5.288, 8.354], [0.573, 2.771, 12.75], [3.124, 0.401, 7.04], [3.268, 7.054, 7.778], [1.856, 7.321, 12.448], [3.583, 5.296, 10.922], [6.947, 6.391, 11.573], [9.973, 4.476, 6.062], [6.23, 5.079, 12.513], [5.558, 8.816, 13.209], [5.882, 6.712, 7.606], [10.347, 5.455, 13.41], [8.764, 8.368, 11.708], [7.31, 10.069, 10.345], [1.796, 0.036, 7.91], [5.55, 1.588, 6.489], [4.544, 6.226, 8.364], [1.427, 8.286, 11.204], [3.195, 3.532, 8.456], [9.039, 6.678, 9.83], [1.945, 0.372, 14.089], [9.518, 2.587, 12.95], [9.461, 5.215, 14.68], [1.057, 1.199, 8.804], [6.973, 10.341, 8.815], [4.412, 6.795, 5.48], [4.245, 4.676, 7.982], [9.366, 8.758, 5.628], [4.045, 2.17, 8.565], [4.646, 5.004, 12.076], [7.913, 9.271, 6.208], [8.308, 4.665, 6.384], [7.144, 5.593, 5.581], [2.264, 9.379, 8.955], [1.67, 1.883, 13.478], [2.872, 6.86, 6.2], [5.365, 10.351, 8.457], [4.474, 6.345, 9.958], [7.734, 9.245, 7.857], [3.931, 9.157, 11.197], [6.051, 6.814, 5.994], [0.675, 2.543, 11.056], [7.751, 3.126, 6.358], [8.552, 9.997, 11.515], [0.686, 6.871, 13.461], [9.382, 5.668, 12.083], [6.37, 5.391, 14.056], [1.903, 3.441, 7.444], [0.946, 4.321, 13.063], [0.908, 4.65, 6.921], [2.337, 6.032, 11.578], [4.06, 9.194, 12.887], [0.64, 10.018, 6.939], [0.274, 8.526, 6.447], [4.538, 0.976, 7.607], [0.721, 1.063, 10.422], [1.712, 7.989, 5.81], [8.059, 0.117, 12.854], [6.08, 5.738, 17.562], [2.218, 5.78, 21.414], [9.936, 2.298, 19.053], [10.191, 2.285, 21.208], [7.454, 0.431, 15.693], [2.218, 9.281, 21.417], [4.711, 2.222, 19.055], [4.738, 5.799, 19.122], [0.838, 2.381, 17.581], [9.954, 5.796, 19.129], [8.874, 7.515, 19.268], [3.684, 9.28, 22.815], [6.348, 0.537, 21.713], [7.464, 2.288, 21.416], [4.936, 5.786, 21.231], [6.348, 7.534, 21.713], [3.311, 2.393, 17.513], [4.979, 0.534, 23.188], [3.466, 8.883, 17.358], [7.794, 4.037, 23.232], [9.985, 9.335, 19.087], [8.816, 4.045, 19.479], [8.585, 2.504, 17.412], [7.461, 9.286, 21.418], [3.557, 0.449, 19.064], [3.684, 2.279, 22.815], [8.941, 2.285, 22.796], [10.233, 7.535, 23.162], [7.793, 0.538, 23.23], [10.189, 5.784, 21.208], [3.683, 5.78, 22.813], [4.936, 9.285, 21.232], [0.846, 7.504, 19.579], [2.057, 0.648, 17.678], [2.536, 7.529, 23.231], [8.646, 9.302, 17.557], [2.536, 4.03, 23.231], [4.979, 7.531, 23.188], [1.104, 0.53, 21.696], [6.094, 2.377, 17.585], [2.156, 7.512, 18.028], [1.104, 4.03, 21.693], [3.331, 5.806, 17.483], [2.536, 0.529, 23.236], [7.439, 7.584, 17.778], [8.941, 5.784, 22.795], [2.182, 4.04, 18.004], [6.072, 4.052, 19.603], [10.234, 4.032, 23.164], [8.61, 5.646, 17.492], [10.231, 0.534, 23.163], [4.979, 4.033, 23.189], [6.091, 7.496, 19.508], [4.937, 2.287, 21.232], [6.046, 0.544, 19.499], [6.112, 9.254, 17.6], [4.722, 9.238, 19.047], [3.539, 7.488, 19.478], [2.219, 2.278, 21.417], [7.339, 0.531, 17.685], [1.103, 7.531, 21.693], [8.94, 9.284, 22.796], [7.374, 4.045, 18.077], [7.463, 5.785, 21.416], [3.588, 4.053, 19.397], [6.87, 3.7, 12.053], [7.794, 7.534, 23.23], [6.348, 4.036, 21.714], [10.189, 9.284, 21.208], [1.96, 0.482, 15.683], [0.84, 0.564, 19.465], [3.5, 0.024, 13.558], [7.636, 2.623, 14.601], [8.819, 0.612, 19.187], [9.562, 9.262, 15.173], [5.862, 8.057, 11.501], [8.557, 3.076, 10.611], [4.931, 7.176, 15.509], [0.869, 9.208, 17.59], [6.777, 9.948, 14.194], [0.822, 5.769, 17.541], [7.455, 7.624, 15.765], [10.012, 5.256, 16.369], [3.116, 7.888, 13.304], [0.868, 4.071, 19.549], [7.824, 6.029, 15.052]]}, "run_times": ["melt and quench of 2 cells with the learned potential PET-MAD, 64 runs (158 atoms): 1,966 to 4,964 s each on 4 vCPUs (AMD EPYC, Intel Xeon).", "r²SCAN relaxation, 126 runs (158 atoms): 101 to 1,729 s each on 16 vCPUs (AMD EPYC, Intel Xeon).", "HSE06 single point, 4 runs (158 atoms): 410 to 620 s each on 16 vCPUs (AMD EPYC)."]}